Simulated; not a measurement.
{"material": "Im-3m Fe(100) on R32 Ni₃S₂(10-11)", "family": "joints between two conductors", "design": {"substrate": "Ni3S2", "film": "Fe", "fit": 1}, "method": "One abrupt interface between two stoichiometric slabs in vacuum, at 0 K, with the film strained to the substrate. Indices are on the axes of each space group's standard setting. Each crystal was relaxed beforehand in r²SCAN+rVV10 in VASP. The learned potential PET-MAD ranked its faces and endings, and with D3 chose the arrangement, and but for magnetic metals and some other magnets set the film's thinning and inner displacements and each slab's far face, which DFT holds as they are. r²SCAN+rVV10 in our DFT code (PAW, 480 eV, dipole correction) relaxed up to 6 Å on each side of the interface, and the same atoms of each slab alone, for up to three pairs of endings. The values are those of the pair with the highest work of separation less the cost of its two cuts, which is the potential's less what the bare slabs gain in DFT.", "check_against_measurements": {"summary": "The works were compared with published values for 30 pairs. The 6 pairs of solid elements, whose values rest on estimated surface energies, were 0.27 J/m² off (root mean square), but the 24 of a metal on a carbide, nitride or boride, mostly measured as liquid drops and then raised by 28% (the median by which the solid metals' calculated surface energies exceed their liquids' measured surface tensions), were 1.3 J/m² too high on average, and their differences hardly beat predicting none (1.15 against 1.26 J/m²). The work functions of 41 faces, nearly all of elements, were 0.31 eV off, and 0.11 eV too low on average. Works between other compounds, and the distance, are unchecked. About a fifth of the library was added after this comparison: most of its magnets, ordered alloys and semimetals, every crystal of over 24 atoms, and those with Pr, Nd or a noble gas.", "properties": {"work of separation": {"bar": "missed, with an error in a change of 1.18 J/m², against a bar of 0.45 and 1.44 for predicting no change", "least_change_taken_as_resolved": "1.45 J/m²"}, "contact potential": {"bar": "missed, with an error in a change of 0.41 eV, against a bar of 0.30 and 0.82 for predicting no change", "least_change_taken_as_resolved": "0.45 eV"}}}, "warnings": ["Nothing tests how far the two crystals would react in time, or whether this interface could be grown. Other faces, endings or oxygen contents can give very different values."], "substrate": {"formula": "Ni3S2", "space_group": "R32", "lattice_lengths_A": [5.659, 5.659, 7.032], "face": "(10-11)", "cells_in_the_ending": 1, "outer_planes_before_relaxing": "NiS, Ni at 1.0 Å, NiS at 2.0 Å", "on_the_relaxed_bare_face": "each element's outermost atom lies at a depth of 0.0 Å for S and 0.1 Å for Ni", "bare_work_function_eV": 4.69}, "film": {"formula": "Fe", "space_group": "Im-3m", "lattice_lengths_A": [2.855, 2.855, 2.855], "face": "(100)", "cells_in_the_ending": 1, "outer_planes_before_relaxing": "Fe, Fe at 1.4 Å, Fe at 2.9 Å", "note": "The lattice lengths are the unstrained crystal's, and the bare levels the strained film's.", "bare_work_function_eV": 3.82}, "fit": "2 cells of Fe(100) on 1 of Ni₃S₂(10-11), with [011] along [1-10-1], in 16.2 Å² and 33 atoms; the film is strained by +0.1% and −0.9% in the plane and +0.4% along its normal", "values": {"work_of_separation_J_per_m2": 2.86, "shortest_distance_across_A": 2.21, "contact_potential_eV": -0.87}, "standard_errors": {}, "definitions": {"work_of_separation_J_per_m2": "The energy to part the interface into two relaxed slabs, with the film still strained.", "shortest_distance_across_A": "The shortest distance between an atom of the substrate and one of the film.", "contact_potential_eV": "The film's work function less the substrate's, on the bare faces that join."}, "search": ["the learned potential PET-MAD, with D3's dispersion, relaxed 32 placings, and has a work of separation of 4.60 J/m² for this one", "Ni₃S₂ ends, before relaxing and in one cell of its face, in NiS, Ni at 1.0 Å, NiS at 2.0 Å", "the potential has no spin, and was given Cr in place of Fe", "in the search, ferromagnetic Fe kept its bulk's structure throughout"], "other_endings": [], "bonding": "shortest distance across 2.21 Å (Fe–S, the film's atom first); contacts within 1.17 times their covalent radii and 0.7 Å of both atoms' shortest: Fe–S 12.4 per nm² at 2.21–2.61 Å, Fe–Ni 37.1 per nm² at 2.41–2.92 Å", "structure": {"cell_A": [[4.021, 0.0, 0.0], [0.039, 4.021, 0.0], [0.0, 0.0, 38.4]], "symbols": "Ni S Ni S Ni Ni S Ni S Ni Ni S Ni S Ni Fe Fe Fe Fe Fe Fe Fe Fe Fe Fe Fe Fe Fe Fe Fe Fe Fe Fe", "substrate_atoms": 15, "positions_from_the_learned_potential_A": [[3.02, 0.22, 7.81], [1.02, 1.05, 7.67], [1.1, 3.07, 8.67], [3.12, 3.1, 9.7], [0.12, 1.11, 9.76], [3.05, 0.04, 11.7], [1.07, 1.04, 11.74], [1.09, 3.03, 12.72], [3.09, 3.06, 13.72], [0.03, 1.04, 13.73], [3.07, 4.01, 15.74], [1.01, 0.92, 15.71], [1.08, 2.88, 16.65], [2.54, 2.89, 18.16], [0.38, 0.87, 17.83], [2.44, 0.87, 30.73], [2.45, 2.88, 29.29], [2.44, 0.87, 27.86], [2.45, 2.88, 26.42], [2.44, 0.87, 24.99], [2.45, 2.88, 23.56], [2.44, 0.87, 22.12], [2.45, 2.88, 20.69], [2.44, 0.87, 19.26], [0.44, 2.88, 30.73], [0.42, 0.87, 29.29], [0.44, 2.88, 27.86], [0.42, 0.87, 26.42], [0.44, 2.88, 24.99], [0.42, 0.87, 23.56], [0.44, 2.88, 22.12], [0.42, 0.87, 20.69], [0.44, 2.88, 19.26]], "relaxed_positions_A": [[3.02, 0.22, 7.81], [1.02, 1.05, 7.67], [1.1, 3.07, 8.67], [3.12, 3.1, 9.7], [0.12, 1.11, 9.76], [3.05, 0.04, 11.7], [1.07, 1.04, 11.74], [1.09, 3.03, 12.72], [3.11, 3.05, 13.7], [0.06, 1.05, 13.74], [3.12, 4.02, 15.71], [1.06, 0.98, 15.73], [1.14, 2.95, 16.77], [3.09, 3.01, 17.68], [0.17, 0.98, 17.86], [2.37, 0.86, 30.8], [2.39, 2.87, 29.37], [2.37, 0.86, 27.93], [2.39, 2.87, 26.5], [2.37, 0.86, 25.07], [2.39, 2.87, 23.64], [2.35, 0.86, 22.2], [2.38, 2.87, 20.81], [2.26, 0.86, 19.31], [0.38, 2.87, 30.8], [0.36, 0.86, 29.37], [0.38, 2.87, 27.93], [0.36, 0.86, 26.5], [0.38, 2.87, 25.07], [0.35, 0.86, 23.65], [0.38, 2.87, 22.21], [0.32, 0.88, 20.77], [0.45, 2.92, 19.39]], "largest_force_eV_per_A": 0.066}, "run_times": ["structure search with the learned potential PET-MAD and D3 (33 atoms): 81 s on 16 vCPUs (AMD EPYC).", "r²SCAN+rVV10 relaxation of a slab in our DFT code, 3 runs (15 to 33 atoms): 17 to 247 s each on 16 vCPUs (AMD EPYC, Intel Xeon).", "r²SCAN+rVV10 single point of a slab in our DFT code, 3 runs (15 to 33 atoms): 9 to 96 s each on 16 vCPUs (AMD EPYC)."]}